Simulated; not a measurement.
{"formula": "In3Ga9Al2", "space_group": "Immm", "property": "orbital make-up of the electronic states", "method": {"name": "r²SCAN, with Löwdin's projections of the states", "program": "our DFT code", "known_error": "In our tests on 61 crystals, our DFT code and VASP agreed within 0.05 eV on a centre and 1 point on a share nine times in ten, but another choice of orbitals often changes a share by 10 to 60% of itself, and typically moves a centre by 0.1 eV, or by 0.3 for an early metal's d and 0.7 for a metal's p."}, "notes": ["Our DFT code projects the states on free atoms' orbitals, made orthogonal by Löwdin's method, and our own script averages over energy, so counts and shares are approximate.", "A shell's centre is the mean energy of the middle 80% of its filled states, over all its element's atoms, and its marks are the means around their 10% and 90% points. Its count includes its share of the bonds, so a formally empty shell has one too.", "Energies are from the Fermi level, and states are counted down to −17 eV. A shell may have gaps between its marks, so its centre is a mean and needn't be a level. Weight in a distant band can pull a mark far out, and the centre too.", "Densities of states are of both spins, and are converged to about 5%, except beside narrow peaks and in dips. Those at the Fermi level are averaged over about 0.1 eV, so beside a steep edge they take in its tail.", "The rest of the states lies in shells that aren't named, such as most elements' outer s, or in no orbital, as between the atoms.", "These states are calculated without spin–orbit coupling, which would split In 5p."], "values": {"filled_shells": {"In 5s": {"electrons_per_atom": 1.3, "centre_eV": -4.18, "lower_mark_eV": -8.6, "upper_mark_eV": -0.9}, "In 5p": {"electrons_per_atom": 1.5, "centre_eV": -4.26, "lower_mark_eV": -9.5, "upper_mark_eV": -0.7}, "Ga 4s": {"electrons_per_atom": 1.2, "centre_eV": -5.78, "lower_mark_eV": -10.0, "upper_mark_eV": -1.3}, "Ga 4p": {"electrons_per_atom": 2.0, "centre_eV": -3.99, "lower_mark_eV": -8.7, "upper_mark_eV": -0.7}, "Al 3p": {"electrons_per_atom": 1.9, "centre_eV": -4.54, "lower_mark_eV": -9.2, "upper_mark_eV": -0.9}}, "states_at_the_fermi_level_per_eV_per_atom": 0.33, "mean_states_per_eV_per_atom_in_ranges_from_the_fermi_level": {"−1.5 to 0 eV": 0.37, "−0.3 to 0 eV": 0.35, "0 to 0.3 eV": 0.35, "0 to 1.5 eV": 0.39}, "shares_at_the_fermi_level_percent": {"Ga 4p": 46, "Ga 4s": 17, "In 5p": 14, "Al 3p": 8, "In 5s": 8, "the rest": 7}, "states_at_the_fermi_level_per_eV_per_atom_of_its_element": {"In 5s": 0.12, "In 5p": 0.22, "Ga 4s": 0.088, "Ga 4p": 0.24, "Al 3p": 0.19}}, "structure": {"cell": {"a": 4.116, "b": 10.842, "c": 12.369}, "sites": [["In", "2a", 0, 0, 0], ["In", "4i", 0, 0, 0.3165], ["Ga", "2d", 0.5, 0, 0.5], ["Ga", "8l", 0, 0.2841, 0.145], ["Ga", "8l", 0, 0.3796, 0.3423], ["Al", "4h", 0, 0.1982, 0.5]], "relaxed_in": "r²SCAN", "starting_structure": "a calculated one from the Alexandria database"}, "ground_state": {"method": "r²SCAN", "program": "our DFT code", "energy_above_hull_meV_per_atom": 81, "magnetic_order": "none"}, "notes_on_the_results": {"notes": ["Within 1.5 eV of the Fermi level the density of states, per eV and atom and averaged over about 0.1 eV, is highest (0.42) at +0.65 eV. Within 1.5 eV of the Fermi level it is lowest (0.33) at the Fermi level."]}, "run_times": {"this_property": ["Our DFT code, r²SCAN single point with density of states (14 atoms, 9×9×9 k-mesh, 17×17×17 k-mesh for the density of states): 1.8 min on 16 vCPUs (AMD EPYC)."]}}